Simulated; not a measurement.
{"formula": "K3La2PrS6", "space_group": "C2/m", "property": "relaxed structure and formation energy", "method": {"name": "r²SCAN+rVV10", "program": "our DFT code"}, "notes": ["A learned potential took the relaxation's first steps, and DFT finished it. No distortion of lower symmetry was looked for, except any that an order of spins or orbitals brings, so the crystal may be unstable against one.", "The hull is built from a list of measured and predicted phases of these elements, in the same method. Most of those were relaxed by a learned potential and then loosely by DFT, which in a few left the potential's cell as it was.", "A label such as K1 counts that element's sites, in the structure's order.", "The formation energy is relative to bcc K, double hcp La, double hcp Pr and orthorhombic S₈.", "Our list of phases has no other structure of this formula, so none was compared.", "Pr is calculated as trivalent, with its 4f electrons held in the core, so their moment and levels are left out. Its PAW file is pslibrary's, regenerated with an added f projector that was set by agreement with VASP.", "Holding 4f in the core leaves false steps in formation energy from one lanthanide to the next. The energy above the hull mostly cancels these steps. A frozen 4f shell overstates the lanthanides' contraction. In our r²SCAN tests against measured cells, insulators' volumes were typically 2% too large with Pr or Nd and 1 to 2% too small with Dy to Tm, against 0.5% too large with Y, La or Lu.", "The gap in r²SCAN+rVV10 is usually too narrow, but the 4f levels that are left out, above all Pr's and Tb's, can really lie inside a wide gap, and make the real one narrower still."], "values": {"formation_energy_eV_per_atom": -2.181, "energy_above_hull_meV_per_atom": 0, "band_gap_eV": 2.79, "gap_is_direct": false, "least_direct_gap_eV": 2.91, "density_g_per_cm3": 3.55, "volume_Å3_per_atom": 28.42, "magnetic_order_without_4f_moments": "none", "dimensions_of_bonding": 3, "is_polar": false, "nearest_neighbours_Å": {"Pr–S": 2.88, "La–S": 2.9, "K–S": 3.21}, "neighbours": {"K1 and K2": "6 S at 3.21 to 3.24 Å [KS₆ octahedron, angles 82 to 98°]", "La": "6 S (5 at 2.90 and 1 at 2.91 Å) [LaS₆ octahedron, angles 85 to 95°]", "Pr": "6 S (2 at 2.88 and 4 at 2.89 Å) [PrS₆ octahedron, angles 85 to 95°]", "S1": "1 Pr at 2.88 Å, 2 La at 2.90 Å and 3 K (2 at 3.22 and 1 at 3.24 Å)", "S2": "3 La (2 at 2.90 and 1 at 2.91 Å) and 3 K at 3.22 Å", "S3": "2 Pr at 2.89 Å, 1 La at 2.90 Å and 3 K (1 at 3.21 and 2 at 3.23 Å)"}, "lowest_mixture_of_other_formulas": [{"formula": "KLaS2", "space_group": "R-3m", "share_of_atoms": 0.667, "formation_energy_eV_per_atom": -2.205, "structure_is_from": "the Materials Project"}, {"formula": "KPrS2", "space_group": "R-3m", "share_of_atoms": 0.333, "formation_energy_eV_per_atom": -2.134, "structure_is_from": "the Materials Project"}], "energy_above_that_mixture_meV_per_atom": 0}, "structure": {"cell": {"a": 19.02, "b": 4.25, "c": 8.77, "beta": 105.8}, "sites": [["K", "2a", 0, 0, 0], ["K", "4i", 0.3334, 0, 0.667], ["La", "4i", 0.334, 0, 0.168], ["Pr", "2c", 0, 0, 0.5], ["S", "4i", 0.1574, 0, 0.6022], ["S", "4i", 0.1751, 0, 0.0621], ["S", "4i", 0.4925, 0, 0.2727]], "relaxed_in": "r²SCAN+rVV10", "before_relaxation": {"source": "a calculated one from the Alexandria database", "space_group": "C2/m", "cell": {"a": 19.234, "b": 4.273, "c": 8.877, "beta": 106.3}, "sites": [["K", "2a", 0, 0, 0], ["K", "4i", 0.3335, 0, 0.6671], ["La", "4i", 0.3338, 0, 0.1679], ["Pr", "2c", 0, 0, 0.5], ["S", "4i", 0.1564, 0, 0.6045], ["S", "4i", 0.176, 0, 0.0597], ["S", "4i", 0.4916, 0, 0.2748]]}}, "notes_on_the_results": {"notes": ["Through its 6 S, La shares edges with 4 La and 2 Pr. Through its 6 S, Pr shares edges with 4 La and 2 Pr. That count leaves out K.", "No moments survive from a start with parallel spins.", "The band gap is indirect, from Γ to the zone-boundary point k = (1, 0, 0). The least direct gap lies at a point near k = (0.5, 0, 0). Here k is in the reciprocal axes of the conventional cell."], "on_the_method": {"known_error": "On compounds with a large volume per atom in our tests, it missed measured formation enthalpies by 0.06 eV per atom and volumes by 1.7% on average. Its competing phases and elements may have used any of our builds. Put on one zero, their energies agreed within 0.13 meV per atom in nine of ten, but about one magnetic run in fifty ended in another state."}}, "run_times": {"relaxation_and_ground_state": ["The learned potential PET-OMat, first guess at the structure, which DFT may not use (12 atoms): 11 s on 4 vCPUs (AMD EPYC).", "Our DFT code, r²SCAN+rVV10 single point (12 atoms, 36 k-points, spin-polarised): 32 s on 4 vCPUs (Intel Xeon).", "Our DFT code, r²SCAN+rVV10 single point (12 atoms, 135 k-points): 12 s on 16 vCPUs (Intel Xeon).", "Our DFT code, r²SCAN+rVV10 relaxation (12 atoms, 36 k-points, 6 steps): 9 s on 16 vCPUs (Intel Xeon).", "Our DFT code, r²SCAN+rVV10 single point with band energies, 2 runs (12 atoms, 36 k-points): 10 s (bands at 43 k-points) and 11 s (bands at 65 k-points) on 16 vCPUs (Intel Xeon).", "Together these used 14 vCPU-minutes."]}}